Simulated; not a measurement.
{"formula": "ScPt9Sn2", "space_group": "P4/mmm", "property": "orbital make-up of the electronic states", "method": {"name": "r²SCAN, with Löwdin's projections of the states", "program": "our DFT code", "known_error": "In our tests on 61 crystals, our DFT code and VASP agreed within 0.05 eV on a centre and 1 point on a share nine times in ten, but another choice of orbitals often changes a share by 10 to 60% of itself, and typically moves a centre by 0.1 eV, or by 0.3 for an early metal's d and 0.7 for a metal's p."}, "notes": ["Our DFT code projects the states on free atoms' orbitals, made orthogonal by Löwdin's method, and our own script averages over energy, so counts and shares are approximate.", "A shell's centre is the mean energy of the middle 80% of its filled states, over all its element's atoms, and its marks are the means around their 10% and 90% points. Its count includes its share of the bonds, so a formally empty shell has one too.", "Energies are from the Fermi level, and states are counted down to −12 eV, or −17 for Sc 3d, Sn 5s and Sn 5p. A shell may have gaps between its marks, so its centre is a mean and needn't be a level. Weight in a distant band can pull a mark far out, and the centre too.", "Densities of states are of both spins, and are converged to about 5%, except beside narrow peaks and in dips. Those at the Fermi level are averaged over about 0.1 eV, so beside a steep edge they take in its tail.", "The rest of the states lies in shells that aren't named, such as most elements' outer s, or in no orbital, as between the atoms. Most metals' empty p shells aren't projected on, so their neighbours' counts and shares take in part of that weight.", "The d shell of Sc is wide enough to take in part of the neighbours' states, so its weight in the filled states and at the Fermi level can be too high.", "These states are calculated without spin–orbit coupling, which would split Pt 5d and Sn 5p."], "structure": {"cell": {"a": 4.004, "c": 12.062}, "sites": [["Sc", "1a", 0, 0, 0], ["Pt", "1c", 0.5, 0.5, 0], ["Pt", "2e", 0, 0.5, 0.5], ["Pt", "2h", 0.5, 0.5, 0.3329], ["Pt", "4i", 0, 0.5, 0.163], ["Sn", "2g", 0, 0, 0.3305]], "relaxed_in": "r²SCAN", "starting_structure": "a calculated one from the Alexandria database"}, "values": {"filled_shells": {"Sc 3d": {"electrons_per_atom": 1.8, "centre_eV": -3.18, "lower_mark_eV": -5.9, "upper_mark_eV": -1.0}, "Pt 5d": {"electrons_per_atom": 9.0, "centre_eV": -3.4, "lower_mark_eV": -5.7, "upper_mark_eV": -1.2}, "Sn 5s": {"electrons_per_atom": 1.4, "centre_eV": -8.09, "lower_mark_eV": -10.7, "upper_mark_eV": -1.2}, "Sn 5p": {"electrons_per_atom": 2.5, "centre_eV": -5.32, "lower_mark_eV": -7.7, "upper_mark_eV": -1.9}}, "states_at_the_fermi_level_per_eV_per_atom": 0.47, "mean_states_per_eV_per_atom_in_ranges_from_the_fermi_level": {"−1.5 to 0 eV": 0.75, "−0.3 to 0 eV": 0.63, "0 to 0.3 eV": 0.33, "0 to 1.5 eV": 0.33}, "shares_at_the_fermi_level_percent": {"Pt 5d": 87, "Sn 5p": 3, "Sc 3d": 2, "Sn 5s": 1, "the rest": 7}, "states_at_the_fermi_level_per_eV_per_atom_of_its_element": {"Sc 3d": 0.1, "Pt 5d": 0.55, "Sn 5s": 0.036, "Sn 5p": 0.074}}, "ground_state": {"method": "r²SCAN", "program": "our DFT code", "energy_above_hull_meV_per_atom": 1, "magnetic_order": "none"}, "notes_on_the_results": {"notes": ["Within 1.5 eV of the Fermi level the density of states, per eV and atom and averaged over about 0.1 eV, is highest (1.30) at −1.35 eV. Within 1.5 eV of the Fermi level it is lowest (0.088) at +0.45 eV."]}, "run_times": {"this_property": ["Our DFT code, r²SCAN single point with density of states (12 atoms, 243 k-points, 1,536-point k-mesh for the density of states): 24 s on 16 vCPUs (AMD EPYC)."]}}